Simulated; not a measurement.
{"formula": "Cu7Ag", "space_group": "Pmmm", "property": "relaxed structure and formation energy", "method": {"name": "r²SCAN", "program": "dft", "known_error": "On alloys and other crystals with few anions or none in our tests, it missed measured formation enthalpies by 0.05 eV per atom and volumes by 1.5% on average. Its competing phases and elements may have used any of our builds. Put on one zero, their energies agreed within 0.13 meV per atom in nine of ten, but about one magnetic run in fifty ended in another state."}, "notes": ["A learned potential took the relaxation's first steps, and DFT finished it. No distortion of lower symmetry was looked for, except any that an order of spins or orbitals brings, so the crystal may be unstable against one.", "The hull is built from a list of measured and predicted phases of these elements, in the same method. Most of those were relaxed by a learned potential and then loosely by DFT, which in a few left the potential's cell as it was.", "In our tests the cohesive energies of 22 transition metals missed by 0.4 eV per atom on average, and a compound carries its elements' errors in proportion.", "The states at the Fermi level are averaged over about 0.1 eV.", "A label such as Cu1 counts that element's sites, in the structure's order.", "The formation energy is relative to fcc Cu and fcc Ag."], "structure": {"cell": {"a": 2.625, "b": 5.227, "c": 7.122}, "sites": [["Cu", "1a", 0, 0, 0], ["Cu", "1c", 0, 0, 0.5], ["Cu", "1e", 0, 0.5, 0], ["Cu", "4v", 0.5, 0.2411, 0.2376], ["Ag", "1g", 0, 0.5, 0.5]], "relaxed_in": "r²SCAN", "before_relaxation": {"source": "a calculated one from the Open Quantum Materials Database", "space_group": "Pmmm", "cell": {"a": 2.647, "b": 5.272, "c": 7.202}, "sites": [["Cu", "1a", 0, 0, 0], ["Cu", "1c", 0, 0, 0.5], ["Cu", "1e", 0, 0.5, 0], ["Cu", "4v", 0.5, 0.2415, 0.2378], ["Ag", "1g", 0, 0.5, 0.5]]}}, "values": {"formation_energy_eV_per_atom": 0.06, "energy_above_hull_meV_per_atom": 60, "cohesive_energy_eV_per_atom": 3.71, "band_gap_eV": 0.0, "states_at_fermi_level_per_eV_per_atom": 0.28, "unenhanced_sommerfeld_coefficient_mJ_per_K2_per_mol_of_atoms": 0.66, "density_g_per_cm3": 9.39, "volume_Å3_per_atom": 12.22, "magnetic_order": "none", "dimensions_of_bonding": 3, "is_polar": false, "nearest_neighbours_Å": {"Cu–Cu": 2.48, "Cu–Ag": 2.61}, "neighbours": {"Cu1": "12 Cu (8 at 2.48, 2 at 2.61 and 2 at 2.62 Å) [cuboctahedron]", "Cu2": "10 Cu (8 at 2.61 and 2 at 2.62 Å) and 2 Ag at 2.61 Å [cuboctahedron]", "Cu3": "12 Cu (8 at 2.53, 2 at 2.61 and 2 at 2.62 Å) [cuboctahedron]", "Cu4": "10 Cu at 2.48 to 2.71 Å and 2 Ag at 2.65 Å [cuboctahedron]", "Ag": "10 Cu (2 at 2.61 and 8 at 2.65 Å) and 2 Ag at 2.62 Å [cuboctahedron]"}, "lowest_mixture_of_other_formulas": [{"formula": "Cu", "share_of_atoms": 0.875}, {"formula": "Ag", "share_of_atoms": 0.125}], "energy_above_that_mixture_meV_per_atom": 60}, "notes_on_the_results": {"notes": ["Another structure of this formula, one from OQMD in space group Pmmm too but with its atoms arranged differently, lies 9 meV per atom below the crystal. That structure has a formation energy of 0.051 eV per atom and 12.2 Å³ per atom, and is listed with 8 atoms in its primitive cell. On its own mesh of k-points, that structure's gap is zero in r²SCAN.", "No lower state came from starting with parallel spins."]}, "run_times": {"relaxation_and_ground_state": ["The learned potential PET-MAD, first guess at the structure, which DFT may not use (8 atoms): 12 s on 4 vCPUs (Intel Xeon).", "r²SCAN single point, 5 runs (8 atoms): from 11 s (108 k-points, spin-polarised) to 23 s (910 k-points) on 4 vCPUs (AMD EPYC), summing to 81 s.", "r²SCAN relaxation, 2 runs (8 atoms): 11 s (400 k-points, 8 steps) and 17 s (910 k-points, 6 steps) on 16 vCPUs (AMD EPYC).", "r²SCAN single point with band energies (8 atoms, 440 k-points, bands at 390 k-points): 14 s on 16 vCPUs (AMD EPYC).", "Together these used 17 vCPU-minutes."]}}